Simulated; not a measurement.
{"formula": "C5H12MnN2O9", "space_group": "P-1", "property": "refractive index and optical absorption", "method": {"name": "r²SCAN+U+rVV10 by independent particles, moved to HSE06's gap, without excitons, local fields, phonons or spin–orbit coupling", "program": "dft", "known_error": "We have no test on magnets, and in our tests on 54 other crystals with direct gaps over 1.2 eV, it missed the refractive index measured below the gap by 3% on average."}, "notes": ["In a magnet one shift for all transitions is crude, and those within an ion's own shell, which colour many such crystals, are missing. Local fields would lower the index and the absorption most for light polarised perpendicular to its chains.", "The onsets share the error of HSE06's gap. In our tests on eight chalcogenides of divalent manganese, HSE06 missed the measured gap by 0.3 eV on average, and was about 1 eV too narrow in the one oxide.", "Coordinates of k are in the reciprocal axes of the conventional cell.", "The remaining notes are on the crystal's structure and ground state.", "In our tests on oxides of divalent Mn or Ni, the gap in r²SCAN with a U was mostly too narrow, by up to 1.8 eV.", "r²SCAN+U+rVV10 can choose the wrong magnetic order, or give one to a crystal that really has none."], "caution": "The crystal's structure or ground state is in some doubt; see the notes after the results.", "values": {"refractive_index_at_long_wavelengths": 1.62, "electronic_permittivity": 2.63, "refractive_index_at_589_nm": 1.65, "refractive_index_at_589_nm_by_polarisation": {"at 27° from b": 1.46, "at 25° from a": 1.72, "at 19° from c": 1.74}, "birefringence_at_long_wavelengths": 0.253, "birefringence_at_589_nm": 0.279, "abbe_number": 33, "onset_of_direct_absorption_at_1_per_μm_eV": 3.77, "onset_above_band_gap_eV": 0.08, "onset_of_direct_absorption_at_10_per_μm_eV": 5.2, "direct_absorption_at_589_nm_per_μm": 0, "efficiency_of_an_ideal_solar_cell_0.5_μm_thick_by_direct_absorption_percent": 0.3}, "structure": {"cell": {"a": 7.214, "b": 7.044, "c": 11.92, "alpha": 104.99, "beta": 92.92, "gamma": 112.78}, "sites": [["N", "2i", 0.2004, 0.2746, 0.6711], ["N", "2i", 0.2369, 0.3182, 0.5712], ["H", "2i", 0.0762, 0.7269, 0.8138], ["H", "2i", 0.1478, 0.6848, 0.9294], ["H", "2i", 0.2621, 0.8564, 0.4535], ["H", "2i", 0.2437, 0.4262, 0.9364], ["H", "2i", 0.3229, 0.2937, 0.729], ["H", "2i", 0.3453, 0.5861, 0.0615], ["H", "2i", 0.3502, 0.0991, 0.1281], ["H", "2i", 0.3297, 0.5198, 0.2403], ["H", "2i", 0.3258, 0.7714, 0.6172], ["H", "2i", 0.3752, 0.7514, 0.2344], ["H", "2i", 0.4523, 0.2645, 0.0556], ["H", "2i", 0.4363, 0.1096, 0.3475], ["Mn", "1a", 0, 0, 0], ["Mn", "1h", 0.5, 0.5, 0.5], ["C", "2i", -0.0013, 0.1999, 0.6765], ["C", "2i", 0.0557, 0.2719, 0.5091], ["C", "2i", 0.0569, 0.3081, 0.3914], ["C", "2i", 0.0795, 0.8651, 0.2215], ["C", "2i", 0.1006, 0.8046, 0.4276], ["O", "2i", 0.0496, 0.1517, 0.8602], ["O", "2i", 0.0475, 0.7231, 0.8934], ["O", "2i", 0.1096, 0.7423, 0.6717], ["O", "2i", 0.231, 0.3879, 0.3624], ["O", "2i", 0.2697, 0.9343, 0.223], ["O", "2i", 0.3181, 0.5796, 0.9785], ["O", "2i", 0.3232, 0.1726, 0.0744], ["O", "2i", 0.4229, 0.6364, 0.2137], ["O", "2i", 0.4544, 0.7882, 0.5865]], "relaxed_in": "r²SCAN+U+rVV10 (U = 1.7 eV on Mn)", "starting_structure": "a measured one from the Crystallography Open Database"}, "ground_state": {"method": "r²SCAN+U+rVV10", "program": "dft", "energy_above_hull_meV_per_atom": 111, "magnetic_order": "ferrimagnetic", "kind_of_order_is_decided_in_this_method": false}, "notes_on_the_results": {"notes": ["Every transition is moved up by 1.15 eV, which makes the least direct gap 3.74 eV, as in HSE06. The band gap in HSE06 is 3.69 eV, and without a phonon or the flip of a spin nothing is absorbed between the two.", "The transition across r²SCAN+U+rVV10's least direct gap, at the zone-boundary point k = (0, 0.5, 0), is weak: its Kane energy 2|p|²/m is 0.02 eV, as a mean over polarisations. The first transition at that point whose mean Kane energy is 1 eV or more lies 2.31 eV higher.", "Some polarisation reaches 1 per μm at 3.75 eV, and each has done so by 5.34 eV. But they don't all reach it at once until 5.80 eV.", "Up to 11 eV, the mean ε₂, smoothed, has peaks of 2.8 at 6.2 eV and 1.8 at 10.1 eV.", "The remaining notes are on the crystal's structure and ground state.", "Its volume ends 7% smaller than in the measured structure from which it began. The calculation leaves out thermal and zero-point expansion.", "The magnetic order is undecided, since the lowest states are too close to rank with confidence. Its opposed Mn moments are equal, as in an antiferromagnet, and it counts as ferrimagnetic only because no symmetry relates their sites."]}, "run_times": {"this_property": ["HSE06 single point with band energies (58 atoms, 18 k-points, bands at 7 k-points, spin-polarised): 70 s on 32 vCPUs (AMD EPYC).", "r²SCAN+U+rVV10 single point with independent-particle optics, 2 runs (58 atoms, 96 k-points, spin-polarised): 3.0 min (1 k-point for the optics, 90 empty bands) and 84 min (144 empty bands) on 16 vCPUs (AMD EPYC).", "Together these used 24 vCPU-hours."]}}